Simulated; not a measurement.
{"formula": "CdGeP2", "space_group": "I-42d", "property": "large polarons", "method": {"name": "r²SCAN, by Fröhlich's model and Feynman's solution of it, from the band masses, the Born charges and the vibrations at Γ", "program": "dft", "known_error": "In our tests on six simple semiconductors and halides, the electrons' coupling lay within 20% of the value that follows from measurements in five (listed by Devreese, arXiv:cond-mat/0004497) and was half of it in CuCl (whose measured phonon we took from memory), and holes, edges of d or f bands and compounds of Pb, Bi or Po weren't tested."}, "notes": ["Masses are in electron masses, at the polar phonons' energy from each band edge, and α is the Fröhlich coupling. The model leaves out short-range forces, which can trap a carrier whatever its α.", "The remaining notes are on the crystal's structure and ground state.", "The gap in r²SCAN is typically 20 to 30% too narrow, by our tests."], "caution": "Some of these results are doubtful; see the notes after them.", "structure": {"cell": {"a": 5.76, "c": 10.828}, "sites": [["Cd", "4a", 0, 0, 0], ["Ge", "4b", 0, 0, 0.5], ["P", "8d", 0.2834, 0.25, 0.125]], "relaxed_in": "r²SCAN", "starting_structure": "a measured one from the Crystallography Open Database"}, "values": {"electron_frohlich_coupling": 0.103, "electron_polaron_binding_meV": 4.0, "electron_polaron_mass_m_e": 0.11, "hole_frohlich_coupling": 0.166, "hole_polaron_binding_meV": 6.4, "hole_polaron_mass_m_e": 0.29, "mean_longitudinal_polar_phonon_meV": 39}, "ground_state": {"method": "r²SCAN", "program": "dft", "energy_above_hull_meV_per_atom": 0, "magnetic_order": "none"}, "notes_on_the_results": {"notes": ["ε∞ is 10.84 and ε₀ is 13.2, and 1/ε∞ − 1/ε₀, as a mean over directions, is 0.0167. The longitudinal polar modes that screen most lie between 22 and 48 meV.", "Electrons, at Γ: the conductivity mass is 0.11, and α uses ⟨√m⟩² = 0.10. Summed over the polar modes, α is 0.10, and with a mean phonon of 39 meV the length √(ħ/2mω) is 30.7 Å. The polaron is bound by 4.0 meV, and its mass is 0.11.", "Holes, at Γ: the conductivity mass is 0.28, and α uses ⟨√m⟩² = 0.27. Summed over the polar modes, α is 0.17, and with a mean phonon of 38 meV the length √(ħ/2mω) is 19.2 Å. The polaron is bound by 6.4 meV, and its mass is 0.29. With the band's anisotropy, the coupling adds to the polaron's mass, to first order, as α = 0.19 would in a round band. By direction and band, the masses run from about 0.094 to 0.42 or more, so one mass stands for them only roughly.", "Each band within 0.12 eV of an edge is calculated out to 0.4 Å⁻¹ from it, and interpolated smoothly between the calculated directions. The conductivity mass is from the carriers' mean squared speed in those bands, by Boltzmann's weights. Their kT is set to two fifths of the phonons' energy, so that a parabolic band's current would be carried at that energy.", "For the coupling and the range of masses, a band is taken as a parabola in each direction, which understates α and the polaron's mass where it flattens further out. Where it doesn't reach the phonons' energy, the parabola is fitted where it comes nearest to that, and is rough. In the coupling, a split-off band counts by its Boltzmann factor at 300 K, or is left out if it's over 0.04 eV away and flat in some direction. A polaron's mass is the conductivity mass times the factor that Feynman's whole solution gives for the ellipsoid that best fits its band.", "With so narrow a calculated gap, ε∞ and a light band's mass can be far off, and the polarons' values with them."]}, "run_times": {"this_property": ["r²SCAN DFPT Γ-point phonons, permittivity and Born charges with their ground state (8 atoms, 147 k-points, 256-point k-mesh for the field's response in a reduced basis): 2.2 min on 16 vCPUs (AMD EPYC).", "r²SCAN DFPT permittivity and Born charges with their ground state (8 atoms, 600 k-points, 1,152-point k-mesh for the field's response in a reduced basis): 15 min on 16 vCPUs (Intel Xeon).", "r²SCAN single point with band energies, 2 runs (8 atoms, 75 k-points): 5 s (bands at 13 k-points) and 25 s (bands at 49 k-points) on 4 vCPUs (AMD EPYC).", "Together these used 4.7 vCPU-hours."]}}